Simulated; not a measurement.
{"formula": "Sr2OSe", "space_group": "P4/nmm", "property": "refractive index and optical absorption", "method": {"name": "r²SCAN+rVV10 by independent particles, moved to HSE06's gap, without excitons, local fields, phonons or spin–orbit coupling", "program": "dft", "known_error": "In our tests on 54 crystals with direct gaps over 1.2 eV, it missed the refractive index measured below the gap by 3% on average, while Abbe numbers were about a quarter too high, and absorption near the edge was often only half the measured."}, "notes": ["The onsets share the error of HSE06's gap. In our tests on 150 semiconductors to which it gave 1 to 4 eV, HSE06 missed the measured gap by 0.3 eV on average, and was up to about 1 eV too narrow in ionic ones.", "The remaining notes are on the crystal's structure and ground state.", "The gap in r²SCAN+rVV10 is typically 20 to 30% too narrow, by our tests."], "caution": "Some of these results are doubtful; see the notes after them.", "structure": {"origin_choice": 2, "cell": {"a": 4.622, "c": 9.151}, "sites": [["Sr", "2a", 0.75, 0.25, 0], ["Sr", "2c", 0.25, 0.25, 0.3432], ["O", "2c", 0.25, 0.25, 0.0884], ["Se", "2c", 0.25, 0.25, 0.6902]], "relaxed_in": "r²SCAN+rVV10", "starting_structure": "a calculated one from the Alexandria database"}, "values": {"refractive_index_at_long_wavelengths": 2.06, "electronic_permittivity": 4.25, "refractive_index_at_589_nm": 2.14, "refractive_index_at_589_nm_by_polarisation": {"across c": 2.16, "along c": 2.1}, "birefringence_at_long_wavelengths": 0.044, "birefringence_at_589_nm": 0.058, "abbe_number": 18, "onset_of_direct_absorption_at_1_per_μm_eV": 3.8, "onset_above_band_gap_eV": 0.38, "onset_of_direct_absorption_at_10_per_μm_eV": 4.26, "direct_absorption_at_589_nm_per_μm": 0, "efficiency_of_an_ideal_solar_cell_0.5_μm_thick_by_direct_absorption_percent": 0.3}, "ground_state": {"method": "r²SCAN+rVV10", "program": "dft", "energy_above_hull_meV_per_atom": 71, "magnetic_order": "none"}, "notes_on_the_results": {"notes": ["Every transition is moved up by 0.59 eV, which makes the least direct gap 3.42 eV, as in HSE06. That is also its band gap.", "The transition across r²SCAN+rVV10's least direct gap, at Γ, is forbidden or nearly so: its Kane energy 2|p|²/m is under 0.01 eV. The first transition at that point whose mean Kane energy is 1 eV or more lies 0.37 eV higher.", "Direct absorption that is under 1 per μm, but can still matter in a thick piece, begins at the least direct gap of 3.42 eV.", "The polarisations' onsets lie close together: their spread, from where one reaches 1 per μm to where all do, is 0.05 eV.", "Up to 10 eV, the mean ε₂, smoothed by 0.1 eV, has peaks of 5.7 at 5.9 eV, 7.1 at 6.8 eV and 4.9 at 7.7 eV.", "Spin–orbit coupling, which is left out, narrows the band gap by 0.06 eV, and may move the onsets by as much."]}, "run_times": {"this_property": ["HSE06 single point with band energies (8 atoms, 75 k-points, bands at 4 k-points): 26 s on 16 vCPUs (AMD EPYC).", "r²SCAN+rVV10 single point with independent-particle optics, 2 runs (8 atoms, 100 k-points): 18 s (1 k-point for the optics, 37 empty bands) and 2.3 min (57 empty bands, k·p interpolation between the k-points) on 4 vCPUs (AMD EPYC).", "Together these used 17 vCPU-minutes."]}}